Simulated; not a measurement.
{"formula": "ZnBeSe2", "space_group": "Cm", "property": "Seebeck coefficient against doping and temperature", "of": {"carriers": "holes"}, "method": {"name": "Boltzmann equation at a constant relaxation time, on HSE06's bands with spin–orbit coupling, as our own script fitted them to its levels and r²SCAN's", "program": "The DFT code and BoltzTraP2 26.3.1", "known_error": "In our only tests with gaps over 1 eV in r²SCAN, on three oxides and TiCoSb, whose gaps reach 2.2 eV, it fell short of all 14 measured coefficients, typically by a third."}, "notes": ["BoltzTraP2 interpolated the bands from 540 k-points that symmetry leaves distinct, and misses further points near the edges by about 1 meV.", "Each mass is that of one parabolic band with as many holes and the same conductivity or Seebeck coefficient.", "The values without an axis are for grains of all orientations side by side. In so low a symmetry the axes are the conductivity's principal ones, which are found anew at each doping and temperature.", "While one sign of carrier conducts, the coefficient depends on how the relaxation time changes with energy, and not on its length. The second set of values has scattering in proportion to the density of states, which in doped crystals missed measurements by more, nearly always falling short, and sometimes had the wrong sign.", "Doping only moves the Fermi level in the static crystal's bands, which is crude at 10²¹ per cm³. Phonon drag and polarons are left out, and whether the crystal can be so doped or so heated isn't calculated.", "The remaining notes are on the crystal's structure and ground state.", "The gap in r²SCAN is typically 20 to 30% too narrow, by our tests."], "values": {"net_doping_per_cm3": [1e+18, 1e+19, 1e+20, 1e+21], "seebeck_coefficient_microvolt_per_K": {"300 K": [432, 244, 110, 45], "600 K": [565, 370, 198, 85], "900 K": [646, 449, 264, 119]}, "seebeck_coefficient_with_scattering_by_density_of_states_microvolt_per_K": {"300 K": [348, 164, 42, 16], "600 K": [462, 269, 105, 32], "900 K": [537, 341, 161, 52]}, "seebeck_coefficient_by_axis_microvolt_per_K": {"best conducting": {"300 K": [424, 235, 95, 44], "600 K": [547, 352, 182, 84], "900 K": [630, 434, 250, 118]}, "second": {"300 K": [442, 256, 119, 43], "600 K": [576, 381, 205, 78], "900 K": [649, 452, 263, 108]}, "third": {"300 K": [448, 266, 144, 50], "600 K": [609, 414, 236, 95], "900 K": [686, 488, 297, 133]}}, "conductivity_over_relaxation_time_1e18_per_ohm_m_s": {"300 K": [0.054, 0.52, 4.3, 34], "600 K": [0.044, 0.44, 4.0, 33], "900 K": [0.039, 0.39, 3.7, 32]}, "conductivity_over_relaxation_time_by_axis_1e18_per_ohm_m_s": {"best conducting": {"300 K": [0.1, 0.97, 7.3, 45], "600 K": [0.074, 0.73, 6.3, 45], "900 K": [0.06, 0.6, 5.6, 43]}, "second": {"300 K": [0.041, 0.4, 3.8, 31], "600 K": [0.037, 0.37, 3.6, 30], "900 K": [0.034, 0.34, 3.3, 28]}, "third": {"300 K": [0.019, 0.19, 2.0, 25], "600 K": [0.021, 0.21, 2.2, 24], "900 K": [0.022, 0.22, 2.3, 24]}}, "fermi_level_below_the_valence_band_top_eV": {"300 K": [-0.06, 0.0, 0.1, 0.32], "600 K": [-0.19, -0.07, 0.07, 0.31], "900 K": [-0.36, -0.18, 0.01, 0.29]}, "conductivity_mass_in_electron_masses": {"300 K": [0.52, 0.54, 0.65, 0.84], "600 K": [0.64, 0.65, 0.7, 0.86], "900 K": [0.73, 0.73, 0.76, 0.89]}, "seebeck_mass_in_electron_masses": {"300 K": [0.62, 0.65, 0.87, 1.5], "600 K": [0.87, 0.89, 1.0, 1.5], "900 K": [1.1, 1.1, 1.2, 1.5]}, "highest_power_factor_over_relaxation_time_1e10_W_per_m_K2_s": {"300 K": 6.8, "600 K": 24, "900 K": 45}, "doping_at_that_power_factor_per_cm3": {"300 K": 1e+21, "600 K": 1e+21, "900 K": 1e+21}, "seebeck_coefficient_at_that_power_factor_microvolt_per_K": {"300 K": 45, "600 K": 87, "900 K": 119}, "with_a_coefficient_of_at_least_100_microvolt_per_K": {"highest_power_factor_over_relaxation_time_1e10_W_per_m_K2_s": {"300 K": 5.5, "600 K": 23}, "doping_at_that_power_factor_per_cm3": {"300 K": 1e+20, "600 K": 7e+20}, "seebeck_coefficient_at_that_power_factor_microvolt_per_K": {"300 K": 101, "600 K": 100}}, "gap_of_these_bands_eV": 3.39}, "structure": {"cell": {"a": 12.651, "b": 3.815, "c": 6.663, "beta": 99.62}, "sites": [["Zn", "2a", 0, 0, 0], ["Zn", "2a", 0.244, 0, 0.7361], ["Be", "2a", 0.4933, 0, 0.4861], ["Be", "2a", 0.7489, 0, 0.2486], ["Se", "2a", 0.1955, 0, 0.0757], ["Se", "2a", 0.4391, 0, 0.7872], ["Se", "2a", 0.6731, 0, 0.5305], ["Se", "2a", 0.9292, 0, 0.3205]], "relaxed_in": "r²SCAN", "starting_structure": "a calculated one from the Alexandria database"}, "ground_state": {"method": "r²SCAN", "program": "dft", "energy_above_hull_meV_per_atom": 19, "magnetic_order": "none"}, "notes_on_the_results": {"notes": ["The bands are r²SCAN's, corrected by a fit to HSE06's own levels at 46 k-points. Near the edges the fit misses a point that is left out of it by about 6 meV, on average.", "The bands have a gap of 3.39 eV, against a gap of 2.92 eV in r²SCAN with spin–orbit coupling.", "Within 0.3 eV of their top, the valence bands have maxima at Γ (one valley) and at Γ (one valley, 0.12 eV lower).", "The highest power factor is sought among the dopings of 10¹⁷ to 10²¹ per cm³ that give the coefficient the carriers' own sign, and leave the Fermi level within 0.5 eV of the gap. At 300 and 900 K it is still rising at one of those limits. At 300 and 600 K its coefficient is under 100 μV/K in size, so the carriers' own conduction of heat would leave a poor thermoelectric."]}, "run_times": {"this_property": ["r²SCAN+SOC single point with band energies, 9 runs (8 atoms, 72 k-points): from 6 s (bands at 12 k-points) to 35 s (bands at 116 k-points) on 16 vCPUs, summing to 2.5 min.", "Gaussian-process model of a hybrid's correction to the bands, 3 runs: 2 to 4 s each on 4 vCPUs (Intel Xeon), summing to 8 s.", "HSE06+SOC single point with band energies, 2 runs (8 atoms, 30 k-points, light settings): 1.7 min (bands at 15 k-points) and 2.9 min (bands at 19 k-points) on 16 vCPUs (Intel Xeon).", "BoltzTraP2, band interpolation and Boltzmann transport (8 atoms, 16 bands, 540 irreducible k-points): 8 s on 4 vCPUs (Intel Xeon).", "BoltzTraP2, band interpolation and search for valleys (8 atoms, 16 bands, 540 irreducible k-points): 5 s on 4 vCPUs (Intel Xeon).", "Together these used 1.9 vCPU-hours."]}}